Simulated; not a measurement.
{"formula": "NaRaBS3", "space_group": "C2/m", "property": "electric field gradients and quadrupole couplings", "method": {"name": "r²SCAN", "program": "dft", "known_error": "In our tests on 74 crystals, 83 quadrupole couplings of various elements lay typically 10% from the measured ones, and within 25% four times in five, though small ones can be far off."}, "notes": ["The gradients are for atoms at rest. Vzz is the tensor's principal value of largest size. A coupling is the size of eQVzz/h, for the isotope's tabulated quadrupole moment Q (Stone, IAEA, INDC(NDS)-0833, 2021). A site's number counts its element's sites in the structure's order.", "We haven't compared a gradient at Ra with measurement, so the known error doesn't cover it.", "The values leave out spin–orbit coupling.", "The remaining notes are on the crystal's structure and ground state.", "Nearly all the compounds of Ra from which the hull is built are copies of like elements' compounds, so a missing competing phase is likelier than usual.", "The gap in r²SCAN is typically 20 to 30% too narrow, by our tests."], "caution": "Some of these results are doubtful; see the notes after them.", "values": {"sites": {"Na1": {"Vzz_1e21_V_per_m2": 0.41, "asymmetry": 0.46, "isotope": "23Na", "quadrupole_coupling_size_MHz": 1.04, "highest_NQR_line_MHz": 0.538}, "Na2": {"Vzz_1e21_V_per_m2": 0.176, "asymmetry": 0.32, "isotope": "23Na", "quadrupole_coupling_size_MHz": 0.443, "highest_NQR_line_MHz": 0.225}, "Ra": {"Vzz_1e21_V_per_m2": 13.6, "asymmetry": 0.02}, "B": {"Vzz_1e21_V_per_m2": 2.38, "asymmetry": 0.02, "Vzz_axis": "at 89° to its shortest bond (to S)", "isotope": "11B", "quadrupole_coupling_size_MHz": 2.34, "highest_NQR_line_MHz": 1.17}, "S1": {"Vzz_1e21_V_per_m2": 8.8, "asymmetry": 0.92, "isotope": "33S", "quadrupole_coupling_size_MHz": 14.8, "highest_NQR_line_MHz": 8.35}, "S2": {"Vzz_1e21_V_per_m2": -8.52, "asymmetry": 0.9, "isotope": "33S", "quadrupole_coupling_size_MHz": 14.3, "highest_NQR_line_MHz": 8.07}}}, "structure": {"cell": {"a": 11.763, "b": 6.817, "c": 7.344, "beta": 102.32}, "sites": [["Na", "2a", 0, 0, 0], ["Na", "2c", 0, 0, 0.5], ["Ra", "4i", 0.3367, 0, 0.2669], ["B", "4i", 0.3311, 0, 0.7476], ["S", "4i", 0.1929, 0, 0.8228], ["S", "8j", 0.1005, 0.2702, 0.2944]], "relaxed_in": "r²SCAN", "starting_structure": "a guess, made by putting other elements into another crystal's structure, with its cell estimated from like compounds, by learned potentials and a fit to DFT's volumes"}, "ground_state": {"method": "r²SCAN", "program": "dft", "energy_above_hull_meV_per_atom": 0, "magnetic_order": "none"}, "notes_on_the_results": {"notes": ["By Löwdin's projections, B's p orbital along the axis of Vzz holds 0.63 electrons, and the two across it 0.83 each on average. These counts move charge from anions to cations, so they compare only between sites with like neighbours, and to about 0.03 electron. In our tests such counts followed large changes of a gradient, but not always those of about 10%.", "Where the asymmetry is near 1, Vzz's sign and axis say little."]}, "run_times": {"this_property": ["r²SCAN single point with electric field gradients (12 atoms, 144 k-points): 21 s on 4 vCPUs (Intel Xeon).", "r²SCAN single point (12 atoms, 144 k-points): 37 s on 4 vCPUs (Intel Xeon).", "Together these used 3.9 vCPU-minutes."]}}